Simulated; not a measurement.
{"formula": "Cs3Cr2I9", "space_group": "R-3c", "property": "effective masses", "method": {"name": "r²SCAN+U+rVV10 without spin–orbit coupling or phonons, as the bare bands' conductivity masses, averaged over each edge's carriers at 300 K", "program": "The DFT code and BoltzTraP2 26.3.1"}, "notes": ["A carrier's mass is the harmonic mean over directions.", "The distance to the next band is the least at one k-point, among the states within 0.1 eV of the edge.", "Spin–orbit coupling on its heavy atoms can change the masses markedly.", "The moments are held in their order, which a real crystal may have lost at 300 K. Another order, even of nearly the same energy, can halve or double a heavy mass.", "These masses can depend strongly on the U, and with the same U two codes differed by a quarter in one of our tests. Real carriers in such a crystal may hop as small polarons, which are left out.", "The remaining notes are on the crystal's structure and ground state.", "A real form can lie above another if it is made at high pressure or temperature. DFT can also misrank two forms, as r²SCAN puts rutile above anatase, and hcp Co above bcc.", "In our tests on five chlorides and bromides, the gap in r²SCAN with a U was up to 1.5 eV too narrow.", "With spin–orbit coupling a gap in r²SCAN+U+rVV10 is usually too narrow, so it needn't be nearer the real one than the gap without.", "r²SCAN+U+rVV10 can choose the wrong magnetic order, or give one to a crystal that really has none."], "caution": "Some of these results are doubtful; see the notes after them.", "structure": {"cell": {"a": 13.792, "c": 20.461}, "sites": [["Cs", "18e", 0.3392, 0, 0.25], ["Cr", "12c", 0, 0, 0.1628], ["I", "18e", 0.8428, 0, 0.25], ["I", "36f", -0.0017, 0.1649, 0.0921]], "relaxed_in": "r²SCAN+U+rVV10 (U = 1 eV on Cr)", "starting_structure": "a measured one from the Crystallography Open Database"}, "values": {"electron_mass_mₑ": 9.4, "electron_masses_by_direction_mₑ": {"in the ab plane": 11, "along c": 7.5}, "electron_density_of_states_mass_mₑ": 9.0, "effective_density_of_conduction_states_at_300_K_per_cm3": 6.8e+20, "conduction_bottom_at": "Γ", "distance_to_the_next_conduction_band_of_its_spin_eV": 0.0, "hole_mass_mₑ": 1.1, "hole_masses_by_direction_mₑ": {"in the ab plane": 0.94, "along c": 1.6}, "hole_density_of_states_mass_mₑ": 1.0, "effective_density_of_valence_states_at_300_K_per_cm3": 2.6e+19, "valence_top_at": "Γ", "distance_to_the_next_valence_band_of_its_spin_eV": 0.08}, "ground_state": {"method": "r²SCAN+U+rVV10", "program": "dft", "energy_above_hull_meV_per_atom": 16, "magnetic_order": "antiferromagnetic"}, "notes_on_the_results": {"notes": ["The remaining notes are on the crystal's structure and ground state.", "Its volume ends 6% smaller than in the measured structure from which it began, which is beyond the usual error.", "The crystal lies 16 meV per atom above another structure of this formula, a measured one (COD 1530275) in space group P6_3/mmc.", "The ground state's band edges weren't searched for again with spin–orbit coupling, so its gap with that may be too wide."], "on_the_method": {"known_error": "We have no test on magnets or on bands as narrow as its electrons', whose masses depend strongly on the functional and the U, and whose real carriers often hop as small polarons."}}, "run_times": {"this_property": ["r²SCAN+U+rVV10 single point with band energies, 6 runs (28 atoms, 50 k-points, spin-polarised): from 62 s (bands at 1 k-point) to 25 min (bands at 320 k-points) on 16 vCPUs (Intel Xeon), summing to 66 min.", "BoltzTraP2, band interpolation and Boltzmann transport (28 atoms, 32 bands, 235 irreducible k-points): 5 s on 4 vCPUs (AMD EPYC).", "Together these used 18 vCPU-hours."]}}